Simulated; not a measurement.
{"formula": "Hf9Mo4Si", "space_group": "P6_3/mmc", "property": "surface energy and work function", "of": {"face": "(1 0 -1 1)", "termination": "half a plane of Mo, with Hf at 0.34 Å beneath it as cut"}, "method": {"name": "r²SCAN on a slab", "program": "dft", "known_error": "In our r²SCAN tests, work functions were 0.2 eV too low on average and up to 0.7 (37 faces of 16 crystals), and five elements' mean surface energies within 21% of measurement; compounds' are untested."}, "notes": ["The surface stress is rough: in our test on one face of a metal, it went from 0.8 to 1.9 N/m with the mesh and the thickness.", "The cut leaves half of one plane on each side, and a face that ends in a whole plane can have very different values.", "The cut breaks 24.3 Hf–Hf (3.06 to 3.55 Å), 15.2 Hf–Mo (2.87 to 3.12 Å), 3.0 Mo–Mo (2.71 Å) and 2.0 Hf–Si (2.70 Å) bonds per nm², for the two new faces together.", "The slab is bare and stoichiometric. A learned potential (PET-OMat) chose its cut and starting positions, from which r²SCAN relaxed it. A reconstruction may have been missed, and no other thickness was tried.", "The values leave out spin–orbit coupling."], "structure": {"cell": {"a": 8.631, "c": 8.659}, "sites": [["Hf", "6h", 0.5379, 0.0758, 0.25], ["Hf", "12k", 0.1976, 0.3952, 0.045], ["Mo", "2a", 0, 0, 0], ["Mo", "6h", 0.8905, 0.781, 0.25], ["Si", "2c", "1/3", "2/3", 0.25]], "relaxed_in": "r²SCAN", "starting_structure": "a calculated one from the Materials Project", "slab": {"atoms": 112, "thickness_A": 11.3, "surface_cell": {"a": 12.23, "b": 17.26, "gamma": 110.7}}}, "values": {"surface_energy_J_per_m2": 2.32, "work_function_eV": 3.86, "tensile_surface_stress_averaged_over_directions_N_per_m": 2.2, "outer_atoms_move_out_from_slab_middle_A": {"Mo": -0.14}}, "ground_state": {"method": "r²SCAN", "program": "dft", "energy_above_hull_meV_per_atom": 9, "magnetic_order": "none"}, "notes_on_the_results": {"notes": ["Another cut of this face gives 2.34 J/m², as the mean of its two sides."]}, "run_times": {"this_property": ["The learned potential PET-OMat, first guess at the structure, which DFT may not use (28 atoms): 10 s on 4 vCPUs (AMD EPYC).", "The learned potential PET-OMat, screening and relaxations of candidate slabs, 3 runs (at most 112 atoms): from 1.8 min (1 face) to 4.6 min (11 faces) on 16 vCPUs (AMD EPYC), summing to 9.2 min.", "r²SCAN relaxation in a fixed cell, 6 runs (cell with vacuum): from 1.9 min (56 atoms, 25 k-points, 6 steps) to 24 min (112 atoms, 15 k-points, 8 steps) on 16 vCPUs, summing to 50 min.", "r²SCAN single point, 12 runs: from 61 s (28 atoms, 441 k-points) to 10 min (56 atoms, 240 k-points) on 16 vCPUs, summing to 48 min.", "Together these used 28 vCPU-hours.", "These runs were for 6 cuts of its faces together."]}}